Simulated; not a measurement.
{"fragment": "AlCl3", "formula": "AlCl3", "covered_by": "CH3CH(CH3)O*, 5 in the cell, or 3.7 a nm²", "face": "γ-TiAl(110)", "about": "Part of a network of reactions for the thermal atomic layer deposition of TiAl on itself. The slab was cut from the crystal at rev-vdW-DF2's lattice (a = 2.808, c = 4.064 Å), and is 8.4 Å thick, with its lowest 57% of atoms held and Al outermost. Its indices are those of the usual four-atom cell, whose a is √2 times that one. In rev-vdW-DF2 it had the lowest surface energy, by only 1 to 3%, of 8 endings of 5 low-index faces that aren't polar, each in its smallest cell, at chemical potentials midway between those of the film's equilibria with its two neighbouring solids. In rev-vdW-DF2's tests of this slab with Cl, CO and an adatom, a finer k-mesh than the energies' moved an energy of adsorption by up to 0.02 eV (1.3%), a wider cell (where the site was the same) by 0.02 eV (1.4%), and more held layers by 0.09 eV (6.0%), where the percentages are of those energies' mean size. The film is taken to be this form of the crystal, though it may grow in another, or be amorphous. The clean slab has no moment in rev-vdW-DF2, but r²SCAN+rVV10 has a magnetic state that is 5 meV an atom lower, which isn't used.", "method": "Plane-wave PAW DFT in our DFT code. rev-vdW-DF2 made the structures and vibrations, from starts that learned potentials proposed, and r²SCAN+rVV10, optB88-vdW and RPBE are single points on those structures. optB88-vdW is close kin to rev-vdW-DF2, so their agreement shows little. RPBE has no dispersion, so it binds large fragments too weakly, to the slab and to each other. A star marks what is adsorbed. Energies are electronic, with no zero-point energy unless they say so. PET-MAD ran with D3 dispersion. The slab is Al48Ti36, with its lowest 48 atoms held, in a cell of 1.37 nm² by 30 Å, with a dipole correction. Its k-mesh is 2×2 shifted for structures and 3×3 for energies, which are extrapolated from a Gaussian smearing of 0.2 eV. Each energy had a search for lower electronic states. rev-vdW-DF2's also tested for a magnet, and the other methods have spin only where it found one. In a bond or a structure the slab's atoms are marked (s) and the layer's (l), and z is from the slab's highest atom under the layer alone. Atoms count as bonded within 1.22 times the sum of their covalent radii plus 0.1 Å, and hollows of different stacking aren't told apart. Wavenumbers are with the slab held still, so by the reduced mass the stretch of a bond to one of its atoms is too low, by up to about half where that atom is much the lighter. The layer is held still too, so the stretch of a heavy atom's bond to one of its light atoms can be several times too low. The layer's copies are spectators, and whatever the equation names is added to them. Every structure has that same count, which stay whole on the slab but are arranged anew, and its energy is taken against the layer alone, as its own search arranged it, which needn't be the lowest way. What is added can squeeze the spectators into the rest of a small cell, which can cost more than on a wide face at this coverage. Only a metal atom that is added, bare or in a complex, may bond to spectators, and not if one of its ligands is their like. Any other bond to one counts as another species, and so as another step. Whether such a layer would form, or last at a process's temperature, isn't tested here.", "the_layer_alone_in_rev-vdW-DF2": {"copies_by_their_bonds": {"O to 2 Al": 5}}, "known_errors": ["Against 9 binding energies of H, O and small molecules on Ru, Rh and Ir, derived from measurements, the mean absolute error was 0.33 eV (29% of the mean size) in rev-vdW-DF2, 0.49 (43%) in r²SCAN+rVV10, 0.33 (29%) in optB88-vdW and 0.29 (25%) in RPBE. In rev-vdW-DF2, all of them were too strong. RPBE's error is mostly that of NH₃ and two alkanes, which it binds too weakly or not at all. In rev-vdW-DF2, 7 differences between them of over 0.2 eV (0.61 on average) were 25% off, and 100% had the right sign. So rev-vdW-DF2 missed our pass mark (0.2 eV and 25%, with differences under 50% off and 85% right in sign). Trends between faces are barely tested. No measured case had a halogen, a precursor or a large ligand, or was on Mo or a compound.", "In all 26 whole reactions that were checked against tabulated enthalpies (of metal halides, carbonyls and RuO₄), all four methods put the way from the gaseous precursor to the film too far uphill, by a mean 1.6 to 1.9 eV a molecule (47% to 57% of the mean size). Their spread doesn't show this error, and how it's shared among the steps is unknown.", "That check is of clean faces. Among spectators only two values were checked, water's binding among O on Ru and CO's barrier to burning among O on Rh (with 0.44 of a layer, against the measured 0.5), and the mean absolute error was 0.18 eV (20% of the mean size) in rev-vdW-DF2, 0.33 (37%) in r²SCAN+rVV10, 0.18 (21%) in optB88-vdW and 0.27 (30%) in RPBE. These are too few for a pass.", "A lower arrangement may exist. A fragment that is no step's reactant has seldom had such a start.", "Of 161 random states and tops on covered faces, a search twice as long from another seed found one lower by over 0.1 eV for 29 (18%), by 1.12 eV at most, and only a higher one for 25. It found one for 1 of the 2 that had none.", "In 14 random cases with no spin in the narrower cells, VASP's r²SCAN+rVV10 gave the saddles' heights over their two ends within 0.008 eV of this program's on average (1.0% of their mean size), and 0.04 eV at worst."], "search": "The learned potential PET-MAD relaxed 56 starts, and then 48 changes to the lowest. The starts brought the free molecule down onto the layer or into a hole in it, or took its poses from the clean face, so a lower form may lie behind a barrier. Some were set aside, as it broke up (2 starts). Another learned potential relaxed the lowest again. DFT relaxed 7 of the proposed structures. The given state is from one that was taken from the path of a step.", "reaction": "AlCl3(g) → AlCl3*", "its_energy_eV": {"covered": {"rev-vdW-DF2": -1.66, "r²SCAN+rVV10": -1.89, "optB88-vdW": -1.75, "RPBE": 0.31, "range": "2.20 eV, 157% of their mean size (0.23 eV without RPBE)", "signs": "differ, but only by RPBE's"}, "clean": {"rev-vdW-DF2": -2.0, "r²SCAN+rVV10": -2.12, "optB88-vdW": -2.0, "RPBE": -1.22}}, "rise_from_the_clean_face_eV": {"rev-vdW-DF2": 0.34, "r²SCAN+rVV10": 0.23, "optB88-vdW": 0.25, "RPBE": 1.53, "range": "1.30 eV, 221% of their mean size (0.11 eV without RPBE)", "signs": "agree"}, "in_rev-vdW-DF2": {"bonded": "Al to 4 Al and 1 Ti; Cl to 1 Al (×3); Al to a spectator's O", "bonded_on_the_clean_face": "Al to 4 Al and 1 Ti; Cl to 1 Al (×2)", "bonds_to_the_slab_Å": {"Al1–Ti(s)": [2.75], "Al1–Al(s)": [2.8, 2.86, 2.88, 2.98], "Cl2–Al(s)": [2.42], "Cl3–Al(s)": [2.53], "Cl4–Al(s)": [2.39]}, "own_bonds_Å": {"Al1–Cl2": 2.5, "Al1–Cl3": 2.37, "Al1–Cl4": 2.45}, "bader_charge_e": -1.14, "bader_charges_e": {"Al1": 1.42, "Cl2": -0.85, "Cl3": -0.85, "Cl4": -0.86}, "work_function_eV": {"the_layer_alone": 2.9, "with_it": 3.45}, "to_the_nearest_spectators_Å": ["Al1–O(l) 1.88", "Cl3–H(l) 2.80", "Cl3–H(l) 2.80"], "structure_Å": "Al1 0.00 0.00 1.45; Cl2 1.59 -1.66 2.43; Cl3 -1.50 1.50 2.50; Cl4 -1.59 -1.62 2.37; Ti(s) -0.06 -0.06 -1.30; Al(s) 1.98 -1.52 0.05; Al(s) -2.16 -1.50 0.06; Al(s) 2.03 1.39 0.12; Al(s) -2.11 1.37 0.04; O(l) 1.40 1.19 1.87; H(l) -3.90 0.27 1.76; H(l) -2.86 3.84 3.24"}, "doubts": ["Some of these results are doubtful; see the notes after them."], "notes_on_the_results": {"doubts": ["In rev-vdW-DF2 2 of 7 starts of AlCl3* didn't stay as they were. The lowest of those became AlCl2* + Cl*, 0.19 eV below the given state, which may be short-lived."]}, "run_times": ["a search for a fragment's layers with the learned potential PET-MAD (216 atoms): 9,014 s on 16 vCPUs (AMD EPYC).", "anneals by molecular dynamics, and relaxations with a learned potential, and not DFT (139 atoms): 135 s on one shared H100.", "relaxations with a learned potential, and not DFT, 2 runs (139 to 143 atoms): 2 to 3 s each on one shared H100.", "rev-vdW-DF2 relaxation of a slab in our DFT code, 12 runs (139 to 143 atoms): 163 to 679 s each on 16 vCPUs (AMD EPYC, Intel Xeon).", "rev-vdW-DF2 single point on a slab in our DFT code, with a search for lower electronic states, 6 runs (139 to 143 atoms): 36 to 886 s each on 16 vCPUs (AMD EPYC, Intel Xeon).", "a search for a fragment's poses with the learned potential PET-MAD (88 atoms): 583 s on 16 vCPUs (AMD EPYC).", "a search for a fragment's poses among spectators with the learned potential PET-MAD (143 atoms): 1,456 s on 16 vCPUs (AMD EPYC).", "r²SCAN+rVV10 single point on a slab in our DFT code, with a search for lower electronic states, 4 runs (139 to 143 atoms): 268 to 500 s each on 16 vCPUs (AMD EPYC, Intel Xeon).", "optB88-vdW single point on a slab in our DFT code, with a search for lower electronic states, 4 runs (139 to 143 atoms): 89 to 204 s each on 16 vCPUs (AMD EPYC, Intel Xeon).", "RPBE single point on a slab in our DFT code, with a search for lower electronic states, 4 runs (139 to 143 atoms): 48 to 90 s each on 16 vCPUs (AMD EPYC, Intel Xeon).", "rev-vdW-DF2 force constants of an adsorbate by finite differences in our DFT code (143 atoms): 1,066 s on 16 vCPUs (Intel Xeon).", "rev-vdW-DF2 relaxation with a molecule's height held in our DFT code, with the learned potential PET-MAD choosing the steps (143 atoms): 268 s on 16 vCPUs (AMD EPYC)."]}